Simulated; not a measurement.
{"formula": "LiCl", "space_group": "Fm-3m", "property": "the elastic constants, and the bulk, shear and Young's moduli", "method": {"name": "small strains, starting from the crystal as relaxed in optB86b-vdW", "program": "VASP 6.6.1", "run_in": "optB86b-vdW", "as_run": ["VASP strained the relaxed crystal, in optB86b-vdW."], "in_general": "The cell is strained slightly along each independent direction, its atoms are relaxed, and the elastic constants are read from the stresses, in the ground state's own method and magnetic order. The moduli are Hill's means for a dense polycrystal at 0 K. They say how a perfect crystal gives at first, and nothing of when it yields or breaks. Our DFT code, VASP or ABINIT gives the forces and stresses, and our own scripts fit the constants to them. Outside our DFT code they also relax the atoms, and they correct VASP's stress for its cutoff."}, "notes": ["VASP strained the relaxed crystal, in optB86b-vdW."], "structure": {"cell": {"a": 5.096}, "sites": [["Li", "4a", 0, 0, 0], ["Cl", "4b", 0.5, 0.5, 0.5]], "relaxed_in": "optB86b-vdW", "starting_structure": "a measured one from the Crystallography Open Database"}, "values": {"bulk_modulus_in_GPa": 35, "shear_modulus_in_GPa": 24, "Young's_modulus_in_GPa": 59}, "notes_on_the_results": {"notes": ["Elastic constants in GPa (atoms relaxed under strains of about 1%): C₁₁ = 62.9, C₁₂ = 20.7, C₄₄ = 26.4.", "A polycrystal, by Hill's mean: bulk modulus 34.8 GPa, shear modulus 24.2 GPa, Young's modulus 58.8 GPa, Poisson's ratio 0.22."]}, "run_times": {"this_calculation": ["The learned potential PET-OMat, finite-difference Hessian to precondition DFT's relaxation, 2 runs (2 atoms): 1 s each on 4 vCPUs (AMD EPYC).", "VASP, optB86b-vdW relaxation in a fixed cell for the elastic constants, 2 runs (2 atoms, 8×8×8 k-mesh, 1 step): 12 to 17 s each on 16 vCPUs.", "Together these used 7.9 vCPU-minutes."]}}